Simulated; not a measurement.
{"formula": "Cs2TlUBr6", "space_group": "Pmmn", "property": "relaxed structure and formation energy", "method": {"name": "r²SCAN+U (U = 1 eV on uranium)", "program": "dft", "known_error": "On oxides and halides of Ce and uranium in our tests, it missed measured formation enthalpies by 0.04 eV per atom on average."}, "notes": ["A learned potential took the relaxation's first steps, and DFT finished it. No distortion of lower symmetry was looked for, except any that an order of spins or orbitals brings, so the crystal may be unstable against one.", "The values with spin–orbit coupling rest on a further run, with no atom moved and the spins started along c. All the others leave it out.", "The hull is built from a list of measured and predicted phases of these elements, in the same method. Most of those were relaxed by a learned potential and then loosely by DFT, which in a few left the potential's cell as it was.", "The energies of the metals with a U, and of O₂, F₂ and Cl₂, each have a shift that is fitted to measured formation enthalpies.", "A label such as Br1 counts that element's sites, in the structure's order.", "The formation energy is relative to bcc Cs, hcp Tl, uranium's fitted energy and solid Br₂.", "Our list of phases has no other structure of this formula, so none was compared.", "The moments on uranium are the spins alone, without the orbital moment, which opposes the spin and is usually as large or larger. The real moments on uranium, and their order, may be quite different, or they may vanish.", "Uranium has no stable isotope, so this crystal is radioactive.", "The formation energy isn't corrected for spin–orbit coupling.", "In our tests on UO₂, CeO₂ and CeF₃, the gap in r²SCAN+U was about 1 to 3 eV too narrow (against the measured gaps in Chen and Kaltsoyannis, J. Phys. Chem. C 126, 11426, 2022; Lukens et al., Chemical Science, 2023; and Itoh et al., Journal of Luminescence, 2009).", "With spin–orbit coupling a gap in r²SCAN+U is usually too narrow, so it needn't be nearer the real one than the gap without.", "r²SCAN+U can choose the wrong magnetic order, or give one to a crystal that really has none."], "caution": "Some of these results are doubtful; see the notes after them.", "values": {"formation_energy_eV_per_atom": -1.749, "energy_above_hull_meV_per_atom": 34, "band_gap_eV": 2.11, "gap_is_direct": false, "least_direct_gap_eV": 2.12, "density_g_per_cm3": 4.32, "volume_Å3_per_atom": 45.6, "magnetic_order": "ferromagnetic", "kind_of_order_is_decided_in_this_method": false, "net_moment_μB_per_formula_unit": 3.0, "band_gap_with_spin_orbit_eV": 1.58, "dimensions_of_bonding": 3, "is_polar": false, "nearest_neighbours_Å": {"U–Br": 2.89, "Tl–Br": 3.24, "Cs–Br": 3.69}, "neighbours": {"Cs": "9 Br at 3.69 to 4.27 Å", "Tl": "6 Br (2 at 3.24, 2 at 3.26 and 2 at 3.27 Å) [TlBr₆ octahedron, angles 74 to 103°]", "U": "6 Br (2 at 2.89, 2 at 2.91 and 2 at 2.93 Å) [UBr₆ octahedron, angles 86 to 97°]", "Br1": "1 U at 2.91 Å, 1 Tl at 3.24 Å and 3 Cs (1 at 3.69 and 2 at 4.14 Å)", "Br2": "1 U at 2.89 Å, 1 Tl at 3.26 Å and 2 Cs at 3.89 Å", "Br3": "1 U at 2.93 Å, 1 Tl at 3.27 Å and 4 Cs (2 at 3.91 and 2 at 4.27 Å)"}, "lowest_mixture_of_other_formulas": [{"formula": "Cs3UBr6", "space_group": "P2_1/c", "share_of_atoms": 0.667, "formation_energy_eV_per_atom": -2.001, "structure_is_by_analogy": true}, {"formula": "Tl2UBr5", "space_group": "Pnma", "share_of_atoms": 0.267, "formation_energy_eV_per_atom": -1.438, "structure_is_from": "Alexandria"}, {"formula": "TlBr", "space_group": "Cmcm", "share_of_atoms": 0.067, "formation_energy_eV_per_atom": -0.975, "structure_is_from": "the Materials Project"}], "energy_above_that_mixture_meV_per_atom": 34}, "structure": {"origin_choice": 2, "cell": {"a": 8.252, "b": 12.093, "c": 9.14}, "sites": [["Cs", "4e", 0.25, 0.0321, 0.1944], ["Tl", "2a", 0.25, 0.25, 0.7082], ["U", "2b", 0.25, 0.75, 0.7867], ["Br", "4e", 0.25, 0.5095, 0.7943], ["Br", "4f", 0.0125, 0.25, 0.423], ["Br", "4f", 0.5069, 0.25, 0.98]], "relaxed_in": "r²SCAN+U (U = 1 eV on uranium)", "before_relaxation": {"source": "a calculated one from the Alexandria database", "space_group": "Pmmn", "origin_choice": 2, "cell": {"a": 8.34, "b": 12.165, "c": 9.131}, "sites": [["Cs", "4e", 0.25, 0.0309, 0.1962], ["Tl", "2a", 0.25, 0.25, 0.7087], ["U", "2b", 0.25, 0.75, 0.7855], ["Br", "4e", 0.25, 0.5116, 0.7919], ["Br", "4f", 0.0092, 0.25, 0.4242], ["Br", "4f", 0.5104, 0.25, 0.9817]]}}, "notes_on_the_results": {"notes": ["Through its 6 Br, Tl shares corners with 6 U. Through its 6 Br, U shares corners with 6 Tl. That count leaves out Cs.", "The magnetic order is undecided, since the lowest states are too close to rank with confidence. The spins lie 8.3 Å or more apart and hardly couple, so they would be paramagnetic at all but the lowest temperatures.", "The gap depends on the order: in r²SCAN+U and on the same k-points, another state, with opposed spins and no net moment, has a gap that is 0.08 eV wider.", "Occupations of the f shells' natural orbitals, out of 1 for each spin, with U = 1 eV on uranium: U, majority 1.00 × 3, 0.04 × 3, 0.00 and minority 0.04 × 2, 0.03, 0.01 × 3, 0.00. These 5f orbitals are found without spin–orbit coupling, which would mix them, so the real states are combinations of them.", "The electrons with a U may settle in several states, and this is the lowest that a search found in this cell.", "The band gap is indirect, from the zone-boundary point k = (0, 0.5, 0.5) to the zone-boundary point k = (0.5, 0.5, 0). Both edges of the gap belong to the majority spin. The least direct gap within one spin lies at the zone-boundary point k = (0.5, 0.5, 0). Here k is in the reciprocal axes of the conventional cell."]}, "run_times": {"relaxation_and_ground_state": ["The learned potential PET-OMat, first guess at the structure, which DFT may not use (20 atoms): 8 s on 4 vCPUs (AMD EPYC).", "r²SCAN+U single point, 9 runs (20 atoms): from 36 s (8 k-points, spin-polarised, light settings) to 2.7 min (18 k-points, spin-polarised) on 4 vCPUs (Intel Xeon), summing to 16 min.", "r²SCAN+U single point, 4 runs (40 atoms, spin-polarised, light settings): from 26 s to 62 s (both of those: 8 k-points) on 16 vCPUs, summing to 2.7 min.", "r²SCAN+U search for the lowest filling of the orbitals, 2 runs (20 atoms, 4 k-points, spin-polarised, light settings): 27 s to 14 min each on 4 vCPUs (Intel Xeon).", "r²SCAN+U relaxation, 3 runs (20 atoms, spin-polarised): from 49 s (54 k-points, 2 steps) to 5.3 min (18 k-points, 9 steps) on 16 vCPUs, summing to 9.2 min.", "r²SCAN+U single point with band energies, 4 runs (20 atoms, spin-polarised): from 18 s (8 k-points, bands at 13 k-points) to 78 s (54 k-points, bands at 13 k-points) on 16 vCPUs, summing to 3.1 min.", "r²SCAN+U+SOC single point with band energies (20 atoms, 8 k-points, bands at 13 k-points): 8.7 min on 16 vCPUs (Intel Xeon).", "r²SCAN+U+SOC single point with band energies (20 atoms, 8 k-points, with a search for the band edges over many further k-points): 20 min on 32 vCPUs (Intel Xeon).", "Together these used 19 vCPU-hours."]}}